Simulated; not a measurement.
{"formula": "La5Sn3Br", "space_group": "P6_3/mcm", "property": "magnetic moments under pressure", "method": {"name": "r²SCAN, from cells of slightly less and more volume with the shape and atoms relaxed, at 0 K", "program": "dft", "known_error": "In our tests of r²SCAN on three strongly magnetic metals, the net moment's fall with pressure was within 12% of the measured one in two of them, but three times too small in YFe₂, and in 29 crystals whose d ln m/d ln V was 1 or more, another meta-GGA found no magnetic order in half, and typically differed by a factor of two in the rest."}, "notes": ["The values leave out spin–orbit coupling.", "The remaining notes are on the crystal's structure and ground state.", "r²SCAN can give a metal moments that are too large, or that the real one lacks, and can choose the wrong order."], "values": {"log_moment_slope_with_log_volume": 0.25, "hydrostatic_bulk_modulus_GPa": 52.8}, "structure": {"cell": {"a": 9.71, "c": 7.042}, "sites": [["La", "4d", "1/3", "2/3", 0], ["La", "6g", 0.2698, 0, 0.25], ["Sn", "6g", 0.6138, 0, 0.25], ["Br", "2b", 0, 0, 0]], "relaxed_in": "r²SCAN", "starting_structure": "a measured one from the Crystallography Open Database"}, "ground_state": {"method": "r²SCAN", "program": "dft", "energy_above_hull_meV_per_atom": 0, "magnetic_order": "ferromagnetic"}, "notes_on_the_results": {"notes": ["With 2% less and more volume (steps of 0.02 in ln V), and the shape and atoms relaxed, in the same magnetic order, the pressure changes by +1.10 and −1.02 GPa, which is a bulk modulus of 52.8 GPa. Each 1% of volume changes a by 0.24% and c by 0.51%.", "The integral of the spin density's size, which is 0.29 μB per atom, changes by −0.49% when squeezed and by +0.52% when stretched, so d ln m/d ln V is 0.25. The net moment doesn't change."]}, "run_times": {"this_property": ["r²SCAN relaxation in a fixed cell, 5 runs (18 atoms, 175 k-points, spin-polarised): from 40 s (2 steps) to 69 s (3 steps) on 16 vCPUs (AMD EPYC), summing to 4.1 min."]}}